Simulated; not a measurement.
{"formula": "K3NaSn3Se8", "space_group": "P4/nbm", "property": "the gap, split-off energies, and Rashba and valley splittings of an insulator", "method": {"name": "a study of the band edges with spin–orbit coupling, starting from the crystal as relaxed in r²SCAN+rVV10", "program": "dft", "settings": {"functional": "r2SCAN"}, "run_in": "r²SCAN with spin–orbit coupling", "as_run": ["The DFT code calculated the crystal again in r²SCAN with spin–orbit coupling, self-consistently and with no atom moved."], "in_general": "The DFT code finds the band edges self-consistently with spin–orbit coupling, on the ground state's structure. A Rashba or other linear coefficient is half the slope at which the spins' branches part, from where time reversal joins them. In r²SCAN, split-off energies lie typically 5% under the measurements in Carrier and Wei (arXiv:cond-mat/0403409). One giant Rashba splitting matches Sakano's photoemission (arXiv:1205.3005). The gaps are too narrow. The DFT code gives the levels and spins. Our own scripts take their differences and slopes, and take the crystal field out of a split-off energy by Hopfield's model."}, "notes": ["The DFT code calculated the crystal again in r²SCAN with spin–orbit coupling, self-consistently and with no atom moved.", "The crystal has an inversion, which with time reversal keeps every level twofold, so no band's spins are split."], "structure": {"origin_choice": 2, "cell": {"a": 8.1, "c": 13.712}, "sites": [["K", "2a", 0.25, 0.25, 0], ["K", "4g", 0.25, 0.25, 0.2743], ["Na", "2c", 0.75, 0.25, 0], ["Sn", "2d", 0.75, 0.25, 0.5], ["Sn", "4h", 0.75, 0.25, 0.2445], ["Se", "8m", 0.0671, 0.9329, 0.145], ["Se", "8m", 0.0837, 0.9163, 0.6232]], "relaxed_in": "r²SCAN+rVV10", "starting_structure": "a measured one from the Crystallography Open Database"}, "values": {"band_gap_with_spin–orbit_coupling_in_r²SCAN_in_eV": 1.79, "split-off_energy_of_the_valence_edge_in_r²SCAN_in_eV": null, "spin_splitting_at_the_valence_edge_in_r²SCAN_in_meV": 0, "linear_coefficient_of_the_valence_edge's_spin_splitting_in_r²SCAN_in_eV_Å": 0, "share_of_Rashba's_pattern_in_the_valence_edge's_spins_in_r²SCAN_in_%": 0, "share_of_the_valence_edge's_spins_on_one_axis_in_r²SCAN_in_%": null, "overall_share_of_the_valence_edge's_spins_on_one_axis_in_r²SCAN_in_%": null, "split-off_energy_of_the_conduction_edge_in_r²SCAN_in_eV": null, "spin_splitting_at_the_conduction_edge_in_r²SCAN_in_meV": 0, "linear_coefficient_of_the_conduction_edge's_spin_splitting_in_r²SCAN_in_eV_Å": 0, "share_of_Rashba's_pattern_in_the_conduction_edge's_spins_in_r²SCAN_in_%": 0, "share_of_the_conduction_edge's_spins_on_one_axis_in_r²SCAN_in_%": null, "overall_share_of_the_conduction_edge's_spins_on_one_axis_in_r²SCAN_in_%": null, "valley_splitting_of_the_valence_edge_in_r²SCAN_in_meV": 0}, "notes_on_the_results": {"notes": ["Band gap with the coupling: 1.79 eV, indirect, from Z to Γ, against 1.88 eV without it. At the conduction edge's k-point the direct gap is only 3.3 meV wider.", "Without the coupling, neither edge is a threefold level that lies clear of the other bands, so no split-off energy is given."]}, "run_times": {"this_calculation": ["r²SCAN single point (30 atoms, 18 k-points): 52 s on 4 vCPUs (Intel Xeon).", "r²SCAN single point (30 atoms, 75 k-points): 21 s on 16 vCPUs (Intel Xeon).", "r²SCAN single point with band energies, 2 runs (30 atoms, 18 k-points): 60 s (bands at 28 k-points) and 67 s (bands at 46 k-points) on 16 vCPUs (Intel Xeon).", "r²SCAN+SOC single point with band energies (30 atoms, 18 k-points, with a search for the band edges over many further k-points): 52 s on 16 vCPUs (Intel Xeon).", "Together these used 57 vCPU-minutes."]}}